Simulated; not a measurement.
{"formula": "ScMnSi2", "space_group": "Pbam", "property": "dilute substitutional solute", "of": {"solute": "As"}, "method": {"name": "r²SCAN supercell, relaxed in a fixed cell and corrected for its strain", "program": "dft", "known_error": "In pure non-magnetic metals, plain r²SCAN missed 22 measured heats of solution by 0.13 eV on average and up to 0.5, 32 changes of volume by 0.6 Å³ and up to 3.8, with transition metals' the worst, and 18 bindings with a vacancy by 0.07 eV and up to 0.2, and all three heats at saturation were 0.3 to 0.7 eV too high; no compound was checked; no magnet was checked in this functional."}, "notes": ["One atom of As took the place of one of Si or Mn or Sc in an antiferromagnetic supercell of 96 atoms that repeats every 9.2 Å, and the atoms were relaxed in the fixed cell. Each of nine unlike sites was calculated.", "An element's sites are numbered in the order in which the structure lists them.", "The remaining notes are on the crystal's structure and ground state.", "r²SCAN can give a metal moments that are too large, or that the real one lacks, and can choose the wrong order."], "values": {"replaces": "Si", "site": ["Si", "4g", 0.0397, 0.6186, 0], "heat_of_solution_from_its_element_eV": -0.66, "chemical_potential_of_the_replaced_atom_for_that_heat_from_its_element_eV": -0.14, "heat_of_solution_at_saturation_eV": 0.93, "change_of_volume_Å3_per_solute_atom": 2.6}, "structure": {"cell": {"a": 9.161, "b": 9.865, "c": 7.885}, "sites": [["Sc", "4g", 0.1657, 0.1772, 0], ["Sc", "8i", 0.174, 0.4514, 0.2466], ["Mn", "4e", 0, 0, 0.2411], ["Mn", "8i", 0.0832, 0.7471, 0.2529], ["Si", "4g", 0.0397, 0.6186, 0], ["Si", "4g", 0.1278, 0.8892, 0], ["Si", "4h", 0.0402, 0.6165, 0.5], ["Si", "4h", 0.1023, 0.9035, 0.5], ["Si", "8i", 0.1624, 0.1785, 0.3493]], "relaxed_in": "r²SCAN", "starting_structure": "a calculated one from the Materials Project"}, "ground_state": {"method": "r²SCAN", "program": "dft", "energy_above_hull_meV_per_atom": 7, "magnetic_order": "antiferromagnetic"}, "notes_on_the_results": {"notes": ["Its heat of solution on Si1 is −0.66 eV, counted from black As (space group Cmce, not its usual form), so dissolving it gives off heat. That is for the growth of the host that favours the solute most, with a chemical potential, counted from the element at 0 K, of −0.14 eV for Si, in equilibrium with solid MnSi from the Materials Project and solid Mn₅Si₃ from the Materials Project. The heat would be −0.61 eV on Si2, −0.57 eV on Si5, −0.50 eV on Si3, −0.19 eV on Si4, 1.69 eV on Mn1, 1.75 eV on Mn2, 2.15 eV on Sc2 and 2.17 eV on Sc1, in the growth that favours each. So those differences needn't be site preferences. The As prefers the site of Si1 to that of Mn1 by 2.43 eV where the host is grown poorest in Si, and the site of Si1 to that of Mn1 by 2.26 eV where it is poorest in Mn or Sc. At saturation the heat on Si1 is 0.93 eV, with chemical potentials, counted from the elements at 0 K, of −1.51 eV for As and −0.06 eV for Si, in equilibrium with solid ScSi from the Materials Project and solid ScAs from the Materials Project. The higher the heat at saturation, the less dissolves.", "With the As on Si1, relaxing moves the nearest atoms: 2 Mn by 0.04 Å outwards; 2 Si by 0.10 Å outwards; 6 Sc by under 0.01 Å. The As ends 0.05 Å off the site, and as nearest neighbours has 2 Mn at 2.46 Å, 2 Si at 2.51 to 2.93 Å and 6 Sc at 2.78 to 2.84 Å. By the cell's stress and the host's bulk modulus, each atom of As would swell the crystal by 2.6 Å³, or 17% of a mean atom's volume. The As has next to no moment.", "On Si2 the As would change the volume by +2.3 Å³, and has 4 Mn at 2.52 Å, 5 Sc at 2.70 to 2.83 Å and 1 Si at 2.93 Å. On Si5 it would change the volume by +1.8 Å³, and has 2 Si at 2.45 to 2.97 Å, 3 Mn at 2.48 to 2.52 Å and 3 Sc at 2.74 to 2.80 Å. On Si3 it would change the volume by +2.8 Å³, and has 1 Si at 2.44 Å, 2 Mn at 2.47 Å and 4 Sc at 2.76 to 2.81 Å. On Si4 it would change the volume by +2.0 Å³, and has 4 Mn at 2.51 Å, 2 Sc at 2.77 Å and 6 Si at 2.98 to 3.11 Å. On Mn1 it would change the volume by +3.5 Å³, and has 2 Mn at 2.62 Å, 6 Si at 2.69 to 2.77 Å and 4 Sc at 3.03 to 3.14 Å. On Sc2 it would change the volume by +3.7 Å³, ends 0.62 Å off the site, and has 4 Si at 2.52 to 2.82 Å and 2 Mn at 2.56 to 2.63 Å.", "No site between the atoms was calculated. Each cell was relaxed again after the As had been pushed 0.3 Å off its place, so that no symmetry could hold it. That gained no more than 0.02 eV. A lower form may still have been missed. Zero-point motion and the entropy of vibrations are left out."]}, "run_times": {"this_property": ["Choice of a supercell: 1 s on 16 vCPUs (Intel Xeon).", "r²SCAN single point, 12 runs (96 atoms, 96 k-points, spin-polarised): 4.2 to 14 min each on 16 vCPUs, summing to 1.7 h.", "r²SCAN relaxation in a fixed cell, 27 runs (96 atoms, 18 k-points, spin-polarised): from 3.0 min (4 steps) to 9.8 min (10 steps) on 16 vCPUs, summing to 2.2 h.", "Together these used 63 vCPU-hours.", "Its runs, timed or not, include those on the perfect crystal, but not any shared ones behind its elements' energies and its competing phases."]}}